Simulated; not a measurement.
{"formula": "CaZrGeO5", "space_group": "P-1", "property": "large polarons", "method": {"name": "r²SCAN, by Fröhlich's model and Feynman's solution of it, from the band masses, the Born charges and the vibrations at Γ", "program": "dft", "known_error": "In our tests on six simple semiconductors and halides, the electrons' coupling lay within 20% of the value that follows from measurements in five (listed by Devreese, arXiv:cond-mat/0004497) and was half of it in CuCl (whose measured phonon we took from memory), and holes, edges of d or f bands and compounds of Pb, Bi or Po weren't tested."}, "notes": ["Masses are in electron masses, at the polar phonons' energy from each band edge, and α is the Fröhlich coupling. The model leaves out short-range forces, which can trap a carrier whatever its α.", "Here k is in the reciprocal vectors of the cell that is given.", "The remaining notes are on the crystal's structure and ground state.", "The gap in r²SCAN is typically 20 to 30% too narrow, by our tests."], "structure": {"cell": {"a": 5.579, "b": 5.79, "c": 7.469, "alpha": 104.42, "beta": 101.78, "gamma": 107.29}, "sites": [["Ca", "2i", 0.3462, 0.6811, 0.2052], ["Zr", "1a", 0, 0, 0], ["Zr", "1b", 0, 0, 0.5], ["Ge", "2i", 0.3148, 0.6747, 0.7508], ["O", "2i", 0.0734, 0.6627, 0.8728], ["O", "2i", 0.1028, 0.9303, 0.2509], ["O", "2i", 0.2829, 0.3748, 0.6045], ["O", "2i", 0.3112, 0.891, 0.6251], ["O", "2i", 0.3975, 0.2459, 0.0567]], "relaxed_in": "r²SCAN", "starting_structure": "a calculated one from the Materials Project"}, "values": {"electron_frohlich_coupling": 2.28, "electron_polaron_binding_meV": 166, "electron_polaron_mass_m_e": 0.89, "hole_frohlich_coupling": null, "hole_polaron_binding_meV": null, "hole_polaron_mass_m_e": null, "mean_longitudinal_polar_phonon_meV": 71}, "ground_state": {"method": "r²SCAN", "program": "dft", "energy_above_hull_meV_per_atom": 10, "magnetic_order": "none"}, "notes_on_the_results": {"notes": ["ε∞ is 3.64 and ε₀ is 16.0, and 1/ε∞ − 1/ε₀, as a mean over directions, is 0.211. The longitudinal polar modes that screen most lie between 37 and 104 meV.", "Electrons, at Γ: the conductivity mass is 0.56, and α uses ⟨√m⟩² = 0.57. Summed over the polar modes, α is 2.28, and with a mean phonon of 71 meV the length √(ħ/2mω) is 9.7 Å. The polaron is bound by 166 meV, and its mass is 0.89.", "Holes, at the zone-boundary point k = (0.5, 0, 0): the conductivity mass is 1.1, and α uses ⟨√m⟩² = 2.9. Summed over the polar modes, α is 5.06, and with a mean phonon of 71 meV the length √(ħ/2mω) is 4.3 Å. The polaron is bound by 386 meV, and its mass is 52. With the band's anisotropy, the coupling is taken to add to the polaron's mass as α = 8.51 would in a round band. By direction and band, the masses run from about 0.42 to 33 or more, so one mass stands for them only roughly. The polaron's mass is unsure, since at so strong a coupling it rises steeply with any error in α, and the carrier may trap itself. None of these numbers for the holes counts as a value, since in r²SCAN another valley at the zone-boundary point k = (0.5, −0.5, 0), or a flat stretch of the band, lies within 0.05 eV of their edge, and the model leaves that out."]}, "run_times": {"this_property": ["r²SCAN DFPT Γ-point phonons, permittivity and Born charges with their ground state (16 atoms, 48 k-points, 48-point k-mesh for the density and further k-points of its own for the field's response): 41 s on 16 vCPUs (AMD EPYC).", "r²SCAN single point with band energies, 4 runs (16 atoms, 48 k-points): from 7 s to 12 s (both of those: bands at 189 k-points) on 16 vCPUs (AMD EPYC), summing to 35 s.", "r²SCAN single point with band energies (16 atoms, 48 k-points, bands at 15 k-points): 18 s on 4 vCPUs (Intel Xeon).", "Together these used 21 vCPU-minutes."]}}